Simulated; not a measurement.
{"formula": "Be2GeSiP4", "space_group": "I-4", "property": "point defect", "of": {"defect": "Ge vacancy"}, "method": {"name": "HSE06 supercell at one k-point, with the atoms held where r²SCAN left them after a search in PBEsol, and corrected for its size", "program": "VASP 6.6.1, with our DFT code for the band gap and the permittivities, and pydefect 0.10.1 for the correction", "known_error": "This sort of defect wasn't checked systematically, but donors' levels deeper than 0.1 eV were 0.3 eV from measured ones on average, and anion vacancies' 0.5 eV."}, "notes": ["Charges from +2 to −4 were calculated, in a supercell of 48 atoms whose images lie 9.6 Å apart. There, at one mean-value k-point, away from Γ, VASP relaxed 42 defect structures with PBEsol, and then, with r²SCAN, the best at each charge that the defect held. A relaxation stops, often at its first step in the second functional, once it is predicted to gain under 4 meV more in the first or 8 meV in the second, and that gain is counted. One that runs out of steps may have up to 50 meV left. The size correction (after Kumagai and Oba) uses a static permittivity of 10.2 to 10.6 by axis."], "caution": "Some of these results are doubtful; see the notes after them.", "values": {"host_band_gap_eV": 1.58, "stable_charges": [2, 1, 0], "further_charges_may_be_stable": true, "transition_levels": [{"charges": "+2/+1", "above_valence_band_eV": null, "below_conduction_band_eV": null}, {"charges": "+1/0", "above_valence_band_eV": null, "below_conduction_band_eV": null}]}, "structure": {"cell": {"a": 5.152, "c": 10.293}, "sites": [["Be", "2a", 0, 0, 0], ["Be", "2c", 0, 0.5, 0.25], ["Ge", "2b", 0, 0, 0.5], ["Si", "2d", 0, 0.5, 0.75], ["P", "8g", 0.2306, 0.2437, 0.1274]], "relaxed_in": "r²SCAN", "starting_structure": "a calculated one from the Open Quantum Materials Database"}, "ground_state": {"method": "r²SCAN", "program": "our DFT code", "energy_above_hull_meV_per_atom": 0, "magnetic_order": "none"}, "notes_on_the_results": {"notes": ["VASP then ran HSE06 on four of the defect's structures and on the perfect cell, with the atoms held. Those are the states that were stable in r²SCAN or might become so, and the hybrid hasn't tested any other charge. The valence-band top is the perfect cell's highest level, moved by r²SCAN's step from its k-point to the true top, and the gap of 1.6 eV is HSE06's by our DFT code.", "A hybrid can put a charge's structures and spins in another order than r²SCAN does, and tends to favour bonds between anions. So any other one that r²SCAN had relaxed was to be repeated too, if by r²SCAN's differences of energy it would come within 0.2 eV of being stable in HSE06, within 0.5 eV at a charge that HSE06 hadn't yet run, or within 0.8 eV where it has more such bonds than r²SCAN's choice. None came so near.", "As the Fermi level rises through the gap, the defect's charge goes from +2 to +1, then 0.", "At a charge of 0, one P atom nearby moves 2.3 Å, into the empty site, and then has 3 P at 2.24 Å. At a charge of +1, with one unpaired electron and 48% of the atoms' spin on one Si, one P atom nearby moves 2.2 Å, into the empty site, and then has 3 P at 2.24 Å. At a charge of +2, one P atom nearby moves 2.2 Å, into the empty site, and then has 3 P at 2.24 Å.", "At a charge of −2 or above, the vacancy's holes can bond the anions around it in many ways. So further starting structures brought those anions together, or moved one towards the empty site. The most promising new structures, if any, were also relaxed in r²SCAN, and count where it finds them clearly lower. A still lower one isn't ruled out. That near the valence-band top, and at so high a charge, (+2/+1) may not lie in the gap at all, given the error of the correction for the cell's size.", "At a charge of 0, +1 and +2 it has in effect become P on Ge's site beside a vacancy of P. No barrier to that change was calculated, so a plain vacancy may persist, with other levels. Only the nearest neighbours are listed, so longer bonds may be left out.", "The study in r²SCAN has these doubts, which the hybrid hasn't tested. With the Fermi level at the conduction-band bottom, Si on Ge's site and a distant vacancy of Si together cost 0.6 eV less, so there this vacancy may turn into such a pair.", "Separate calculations, on this crystal or similar ones, suggest that, at a charge of +1, 0, −1, −3 or −4, the vacancy may have a lower structure than this search found. So the values that this is estimated to change most aren't given, and others may be off by some tenths of an eV. The other values and notes are for the structures that were found, which may persist behind a barrier that wasn't calculated.", "The remaining notes are on the crystal's structure and ground state.", "At its size, the gap in r²SCAN is typically 20 to 40% too narrow, by our tests, and can be under half the real one."]}, "run_times": {"this_property": ["Our DFT code, r²SCAN single point (8 atoms, 75 k-points): 7 s on 4 vCPUs (AMD EPYC).", "Our DFT code, HSE06 single point with band energies (8 atoms, 128 k-points, bands at 2 k-points): 36 s on 16 vCPUs (AMD EPYC).", "Our DFT code, r²SCAN single point with band energies (8 atoms, 128 k-points, bands at 4 k-points): 7 s on 4 vCPUs (AMD EPYC).", "Our DFT code, r²SCAN DFPT Γ-point phonons, permittivity and Born charges with their ground state (8 atoms, 128 k-points, 432-point k-mesh for the density and further k-points of its own for the field's response): 24 s on 16 vCPUs (AMD EPYC).", "pydefect, finite-size charge corrections, 43 runs: 2 to 3 s each on 4 vCPUs, summing to 1.7 min.", "Its runs, timed or not, include those on the perfect crystal, and the semilocal search for the defect's structures."]}}